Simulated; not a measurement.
{"formula": "Sc3PdSi3", "space_group": "C2/m", "property": "plasma frequency and Fermi velocity", "method": {"name": "r²SCAN", "program": "The DFT code and BoltzTraP2 26.3.1", "known_error": "In our tests on 28 metals, its plasma frequencies missed the measured ones by 13% in the median and were mostly too high, most of all in the magnets Fe and FeSn, at 1.7 and 2.6 times the measured."}, "notes": ["BoltzTraP2 interpolated the bands from 614 irreducible k-points. The sums over the Fermi surface are at 300 K, without spin–orbit coupling. The plasma frequency is Drude's, unscreened. All electrons are taken to have one mean free path λ, which isn't calculated. Correlations that make electrons heavier are left out."], "caution": "The crystal's structure or ground state is in some doubt; see the notes after the results.", "values": {"plasma_frequency_eV": 2.56, "rms_fermi_velocity_1e5_m_per_s": 3.37, "resistivity_times_mean_free_path_1e-16_ohm_m2": 26.7, "lowest_plasma_frequency_eV": 2.2, "highest_plasma_frequency_eV": 3.06, "resistivity_times_mean_free_path_along_best_axis_1e-16_ohm_m2": 19.8, "resistivity_times_mean_free_path_along_worst_axis_1e-16_ohm_m2": 34.5}, "structure": {"cell": {"a": 10.027, "b": 4.035, "c": 12.905, "beta": 109.95}, "sites": [["Sc", "4i", 0.021, 0, 0.375], ["Sc", "4i", 0.1032, 0, 0.9228], ["Sc", "4i", 0.2379, 0, 0.2241], ["Pd", "4i", 0.2601, 0, 0.597], ["Si", "4i", 0.3778, 0, 0.4513], ["Si", "4i", 0.3843, 0, 0.925], ["Si", "4i", 0.4708, 0, 0.7697]], "relaxed_in": "r²SCAN", "starting_structure": "a calculated one from the Alexandria database"}, "ground_state": {"method": "r²SCAN", "program": "dft", "energy_above_hull_meV_per_atom": 14, "magnetic_order": "none"}, "notes_on_the_results": {"notes": ["The plasma frequency is 3.06 eV at 8° from [10−1], 2.33 at 7° from [101] and 2.20 along b, with a root mean square of 2.56. On their own k-mesh, these sums have 0.39 states per eV and atom at the Fermi level.", "The resistivity times λ is 19.8 × 10⁻¹⁶ Ω m² at 6° from [10−1], 30.5 at 10° from [101] and 34.5 along b, with a harmonic mean of 26.7.", "The remaining notes are on the crystal's structure and ground state.", "The crystal lies 14 meV per atom above another structure of this formula, one built by analogy with a form of Sc₃PtSi₃, in space group Pnma."]}, "run_times": {"this_property": ["r²SCAN single point with band energies, 5 runs (14 atoms, 200 k-points): from 17 s (bands at 82 k-points) to 27 s (bands at 614 k-points) on 16 vCPUs (AMD EPYC), summing to 1.9 min.", "BoltzTraP2, band interpolation and Boltzmann transport, 3 runs (14 atoms, 8 bands): from 3 s (82 irreducible k-points) to 4 s (614 irreducible k-points) on 4 vCPUs (Intel Xeon), summing to 10 s.", "Together these used 32 vCPU-minutes."]}}